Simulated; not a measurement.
{"formula": "C9H11AlO2Se", "space_group": "P-1", "property": "spin–orbit splittings at the band edges", "method": {"name": "r²SCAN with spin–orbit coupling", "program": "dft", "known_error": "In our tests on 11 semiconductors with no atom heavier than tellurium, r²SCAN's split-off energies were typically 5% under the measured ones (in Carrier and Wei, arXiv:cond-mat/0403409), while its gaps are usually too narrow, and its spin splittings have had only one test against measurement (Sakano et al., arXiv:1205.3005)."}, "notes": ["The bands, and so the gap, were made self-consistent with spin–orbit coupling, with no atom moved.", "The crystal has an inversion, which with time reversal keeps every level twofold, so no band's spins are split.", "Coordinates of k are in the reciprocal axes of the conventional cell.", "The remaining notes are on the crystal's structure and ground state.", "In a crystal of molecules, the gap in r²SCAN+rVV10 was typically 35 to 45% narrower than by G₀W₀ in our tests."], "caution": "The crystal's structure or ground state is in some doubt; see the notes after the results.", "values": {"r²SCAN_gap_without_the_coupling_eV": 3.87, "r²SCAN_gap_with_the_coupling_eV": 3.87, "valence_top_at": "zone-boundary point k = (0.5, 0, 0)", "conduction_bottom_at": "near k = (−0.02, 0.06, 0.15)", "valence_spin_splitting_meV": 0, "valence_spin_splitting_coefficient_α_eV_Å": 0, "conduction_spin_splitting_meV": 0, "conduction_spin_splitting_coefficient_α_eV_Å": 0}, "structure": {"cell": {"a": 7.13, "b": 8.011, "c": 9.633, "alpha": 100.35, "beta": 90.86, "gamma": 109.13}, "sites": [["Al", "2i", 0.2138, 0.1096, 0.3618], ["H", "2i", 0.0133, -0.0158, 0.1172], ["H", "2i", 0.0387, 0.6972, 0.0563], ["H", "2i", 0.0818, 0.2196, 0.1581], ["H", "2i", 0.1181, 0.9138, 0.7611], ["H", "2i", 0.3209, 0.8236, 0.9169], ["H", "2i", 0.4286, 0.5694, 0.3323], ["H", "2i", 0.2922, 0.3135, 0.8123], ["H", "2i", 0.3441, 0.182, 1.0179], ["H", "2i", 0.4274, 0.8207, 0.5391], ["H", "2i", 0.4284, 0.7001, 0.6753], ["H", "2i", 0.4631, 0.9324, 0.717], ["C", "2i", 0.0168, 0.2504, 0.5811], ["C", "2i", 0.0305, 0.0981, 0.2039], ["C", "2i", 0.1863, 0.6984, 0.0863], ["C", "2i", 0.2176, 0.6286, 0.2036], ["C", "2i", 0.3449, 0.7681, 0.0075], ["C", "2i", 0.4051, 0.624, 0.241], ["C", "2i", 0.5007, 0.1712, 0.3575], ["C", "2i", 0.4378, 0.3082, 0.8399], ["C", "2i", 0.4673, 0.2356, 0.9557], ["O", "2i", 0.1209, 0.8959, 0.4214], ["O", "2i", 0.1691, 0.2689, 0.5119], ["Se", "2i", 0.0047, 0.4697, 0.6908]], "relaxed_in": "r²SCAN+rVV10", "starting_structure": "a measured one from the Crystallography Open Database"}, "ground_state": {"method": "r²SCAN+rVV10", "program": "dft", "energy_above_hull_meV_per_atom": 284, "magnetic_order": "none"}, "notes_on_the_results": {"notes": ["Without the coupling, neither edge is a threefold level that lies clear of the other bands, so no split-off energy is given.", "The remaining notes are on the crystal's structure and ground state.", "The crystal's relaxation moved far from the starting structure.", "Its volume ends 7% smaller than in the measured structure from which it began. The calculation leaves out thermal and zero-point expansion."]}, "run_times": {"this_property": ["r²SCAN single point, 2 runs (48 atoms): 8 s (24 k-points) and 27 s (80 k-points) on 16 vCPUs.", "r²SCAN single point with band energies, 2 runs (48 atoms, 24 k-points): 12 s (bands at 29 k-points) and 18 s (bands at 106 k-points) on 16 vCPUs (AMD EPYC).", "r²SCAN+SOC single point with band energies (48 atoms, 24 k-points, with a search for the band edges over many further k-points): 18 s on 16 vCPUs (AMD EPYC).", "Together these used 22 vCPU-minutes."]}}